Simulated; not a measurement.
{"conductor": "NiAl (CsCl type)", "boundary": "Σ5 (310)[001] symmetric tilt boundary", "disorientation_deg": 36.9, "guest": "Si in place of Ni", "series": ["The resistance that guests add to the Σ5 (310)[001] symmetric tilt boundary of NiAl (CsCl type)", "The resistance that Si adds to conductors' grain boundaries"], "method": "Landauer transmission at zero bias between two semi-infinite perfect crystals, from plane-wave PAW DFT in our DFT code, in r²SCAN, PBEsol and LAK (the meta-GGA of Lebeda, Aschebrock and Kümmel), all on one structure. The junction's potential comes from a slab of 110 atoms, with about 15 Å or more of each crystal, k-points that span 38 Å or more, a Gaussian smearing of 0.1 eV and no search for lower electronic states. Each crystal's potential comes from a bulk run of its own. The plane waves fade out smoothly around 480 eV in r²SCAN, 360 eV in PBEsol and 570 eV in LAK. The conductance per area, G, is averaged over the electrons' energies at 300 K, with the atoms at rest, and is summed over 968 inequivalent k-points in r²SCAN, which the program refined. With G₁ and G₂ the perfect crystals' ballistic conductances, the specific resistance is 1/G − (1/G₁ + 1/G₂)/2, a formula that takes the arriving electrons' directions to be randomised. 1 fΩ m² is 10⁻¹⁵ Ω m². Those sizes and methods are of the cell with 3.86 guests per nm². The clean boundary has the same cutoffs, in its own repeat.", "structure_found_by": "The clean boundary is flat, ordered and at 0 K. 664 trials on interatomic potentials, ranked by the learned potential PET-MAD, proposed its forms, at the crystal's own composition. r²SCAN relaxed the best in a periodic bicrystal, whose boundaries are about 13 Å apart, and this is the lowest that ended soundly, or the simplest that ties with it. It was then set between two perfect crystals at r²SCAN's lattice, which were held at the offset of that bicrystal's grains, and r²SCAN relaxed the 19 Å between them again, in a slab with about 7 Å or more of each. At 1.29 guests per nm², a learned potential proposed the guest's sites, r²SCAN relaxed 4 of them, and the lowest sound one was taken. Each denser cell starts from that site in a smaller repeat, with no new search, so it needn't be the lowest form at its coverage, and whether it would form wasn't calculated. Every cell was relaxed as a bicrystal with guests at one of its two boundaries, whose grains could part and slide, and then between perfect crystals as the clean one was. The guests are an ordered array, and not a random one. The dilute guest had no moment over 0.1 μB, so no cell has spin.", "tests": "On 15 ordered grain boundaries in 11 conductors, 25 Å of each crystal in the slab changed the resistance by at most 0.5%. Relaxing a region about 10 Å thicker around each of those boundaries changed its resistance by at most 2%. As a second code, SIESTA with TBtrans repeated 200 of our smaller ordered boundaries in PBEsol, on the same structures and by the same formula. Of those, 95 had a guest, and 183 were drawn at random. It gave no result on 2 more. Our DFT code's whole resistance differed from SIESTA's by a median 1.3%, and by at most 20%. In seven null tests, in which the guest was the host's own atom in a shaken supercell, the resistance came within 1.5% of the clean boundary's, and our margin for a real change is twice that. Without the refined run, what the guests add in the main method moved by a median 0.2% of the clean boundary's resistance, and by at most 3%, in 51 cells of 19 cases. A null test at copper's coherent twin was then 3.6% off, so without that run the margin is 7% at a boundary that reflects under a tenth.", "lab_check": "We found no usable measurement of what a known amount of an impurity adds to a boundary's resistance. On elemental metals' clean boundaries this method missed its lab check, as in earlier studies, since real polycrystals resisted up to several times as much.", "the_dilute_site": {"about": "In r²SCAN, PBEsol and RPBE, on r²SCAN's structures, scaled to each method's lattice, at a fixed length and at 0 K. A negative energy favours the boundary over the guest's lowest such site in the bulk. In 20 tests, twice the area moved such an energy by about 0.04 eV on average (3 to 6% of the mean size), and by 0.2 eV at most. The lab check above isn't of these energies.", "sort": "in place of Ni", "distance_from_the_boundary's_plane_A": 0.17, "segregation_energy_eV": {"r²SCAN": -1.57, "PBEsol": -1.48, "RPBE": -1.38}}, "by_coverage": [{"guests_per_nm2": 1.29, "guests'_spacing_along_their_rows_and_between_those_A": [8.6, 9.0], "doubts": ["Some of these results are doubtful; see the notes after them."], "results": {"r²SCAN": {"specific_resistance_fOhm_m2": 0.696, "conductance_per_fOhm_m2": 0.5899, "perfect_crystal's_ballistic_conductance_per_fOhm_m2": 1.0, "percent_of_channels_reflected": 41.0, "program's_estimate_of_the_k_sum's_error_in_the_conductance_percent": 1.0}, "PBEsol": {"specific_resistance_fOhm_m2": 0.671, "conductance_per_fOhm_m2": 0.6007, "perfect_crystal's_ballistic_conductance_per_fOhm_m2": 1.01, "percent_of_channels_reflected": 40.3, "program's_estimate_of_the_k_sum's_error_in_the_conductance_percent": 0.9}, "LAK": {"specific_resistance_fOhm_m2": 0.72, "conductance_per_fOhm_m2": 0.581, "perfect_crystal's_ballistic_conductance_per_fOhm_m2": 0.998, "percent_of_channels_reflected": 41.8, "program's_estimate_of_the_k_sum's_error_in_the_conductance_percent": 1.0}}, "clean_boundary's_specific_resistance_fOhm_m2": {"r²SCAN": 0.575, "PBEsol": 0.556, "LAK": 0.595}, "added_resistance_fOhm_m2": {"r²SCAN": 0.121, "PBEsol": 0.115, "LAK": 0.125}, "added_as_percent_of_the_clean": {"r²SCAN": 21, "PBEsol": 21, "LAK": 21}, "agreement": "All 3 methods with a value have it raise the resistance, by 21%.", "in_r²SCAN": {"guest's_neighbours_within_1.25_times_its_shortest_bonds_A": {"Ni": [2.17, 2.23, 2.33, 2.35, 2.5], "Al": [2.38, 2.48, 2.72]}, "widening_over_the_clean_boundary_A": 0.09, "grains'_slide_from_the_start_A": 0.12, "largest_change_in_a_distance_under_3.5_A_from_the_start_A": 0.05, "guest's_Bader_charge_e": "left out, as the program doubted its basins"}, "notes_on_the_results": {"doubts": ["In r²SCAN and PBEsol and LAK this cell or the clean one lacks the second, refined self-consistent run, so their difference is less sure."]}}, {"guests_per_nm2": 3.86, "guests'_spacing_along_their_rows_and_between_those_A": [2.9, 9.0], "doubts": ["Some of these results are doubtful; see the notes after them."], "results": {"r²SCAN": {"specific_resistance_fOhm_m2": 1.2, "conductance_per_fOhm_m2": 0.4556, "perfect_crystal's_ballistic_conductance_per_fOhm_m2": 1.0, "percent_of_channels_reflected": 54.5, "program's_estimate_of_the_k_sum's_error_in_the_conductance_percent": 0.8}, "PBEsol": {"specific_resistance_fOhm_m2": 1.13, "conductance_per_fOhm_m2": 0.4704, "perfect_crystal's_ballistic_conductance_per_fOhm_m2": 1.01, "percent_of_channels_reflected": 53.2, "program's_estimate_of_the_k_sum's_error_in_the_conductance_percent": 0.8}, "LAK": {"specific_resistance_fOhm_m2": 1.26, "conductance_per_fOhm_m2": 0.4425, "perfect_crystal's_ballistic_conductance_per_fOhm_m2": 0.997, "percent_of_channels_reflected": 55.6, "program's_estimate_of_the_k_sum's_error_in_the_conductance_percent": 0.7}}, "clean_boundary's_specific_resistance_fOhm_m2": {"r²SCAN": 0.575, "PBEsol": 0.556, "LAK": 0.595}, "added_resistance_fOhm_m2": {"r²SCAN": 0.621, "PBEsol": 0.576, "LAK": 0.662}, "added_as_percent_of_the_clean": {"r²SCAN": 108, "PBEsol": 104, "LAK": 111}, "agreement": "All 3 methods with a value have it raise the resistance, by 104% to 111%.", "in_r²SCAN": {"guest's_neighbours_within_1.25_times_its_shortest_bonds_A": {"Ni": [2.28, 2.28, 2.45, 2.46], "Al": [2.41, 2.61, 2.72, 2.8]}, "widening_over_the_clean_boundary_A": 0.2, "grains'_slide_from_the_start_A": 0.4, "largest_change_in_a_distance_under_3.5_A_from_the_start_A": 0.37, "guest's_Bader_charge_e": "left out, as the program doubted its basins"}, "notes_on_the_results": {"doubts": ["From its start at the searched site the grains slid by 0.4 Å, and neighbours' distances changed by up to 0.4 Å. So the boundary has changed its form, and the added resistance includes that.", "In r²SCAN and PBEsol and LAK this cell or the clean one lacks the second, refined self-consistent run, so their difference is less sure."]}}], "the_boundary": {"about": "In r²SCAN, for the clean boundary in the periodic bicrystal. A bond joins unlike atoms within 3.1 Å. An atom is disturbed if its neighbours lie, as a root mean square, over a tenth of the shortest bond from their places in either grain.", "lattice_constants_A": [2.864, 2.864, 2.864], "energy_J_m2": 1.22, "excess_volume_A3_per_A2": 0.39, "repeat's_area_A2": 25.9, "the_boundary's_plane_is": "a mirror", "disturbed_atoms_per_nm2": 38.6, "net_bonds_missing_per_nm2": 15.4, "shortest_distances_A": {"bicrystal": {"Al–Al": 2.55, "Al–Ni": 2.41, "Ni–Ni": 2.36}, "bulk": {"Al–Al": 2.86, "Al–Ni": 2.48, "Ni–Ni": 2.86}}}, "structure_at_3.86_guests_per_nm2": {"guest's_place_among_the_atoms_between_counted_from_0": 19, "repeat_in_the_plane_A": [[2.8638, 0.0, 0.0], [0.0, 9.056, 0.0]], "lower_crystal": {"fills_the_heights_below_A": 3.36, "vectors_A": [[2.8638, 0.0, 0.0], [0.0, 9.056, 0.0], [0.0, -2.7168, 0.9056]], "atoms_A": [["Ni", 0.008, -0.041, 6.53], ["Al", 1.44, -0.947, 8.341]]}, "atoms_between_A": [["Al", 1.44, 3.592, 3.811], ["Ni", 0.008, 8.109, 3.821], ["Al", 1.44, 0.878, 4.702], ["Ni", 0.008, 5.379, 4.755], ["Al", 1.44, 7.199, 5.626], ["Ni", 0.008, 2.693, 5.603], ["Ni", 0.008, 0.003, 6.498], ["Al", 1.44, 4.46, 6.587], ["Ni", 0.008, 6.272, 7.447], ["Al", 1.44, 1.813, 7.416], ["Al", 1.44, 8.123, 8.26], ["Ni", 0.008, 3.538, 8.504], ["Ni", 0.008, 0.897, 9.155], ["Al", 1.44, 5.375, 9.271], ["Ni", 0.008, 7.224, 10.052], ["Al", 1.44, 2.644, 10.39], ["Al", 1.44, 9.003, 10.899], ["Ni", 0.008, 4.576, 11.142], ["Al", 1.44, 6.474, 11.875], ["Si", 1.44, 1.332, 12.866], ["Ni", 0.008, 8.406, 13.092], ["Al", 1.44, 4.026, 13.245], ["Ni", 0.008, 2.236, 14.398], ["Al", 1.44, 6.726, 14.472], ["Al", 1.44, 0.307, 15.269], ["Ni", 0.008, 4.842, 15.245], ["Al", 1.44, 3.085, 16.209], ["Ni", 0.008, 7.586, 16.241], ["Ni", 0.008, 1.262, 17.058], ["Al", 1.44, 5.769, 17.097], ["Ni", 0.008, 3.976, 18.006], ["Al", 1.44, 8.513, 18.016], ["Al", 1.44, 2.154, 18.898], ["Ni", 0.008, 6.691, 18.91], ["Al", 1.44, 4.879, 19.819], ["Ni", 0.008, 0.355, 19.821], ["Al", 1.44, 7.597, 20.724], ["Ni", 0.008, 3.06, 20.71], ["Al", 1.44, 1.256, 21.628], ["Ni", 0.008, 5.785, 21.624], ["Al", 1.44, 3.969, 22.527], ["Ni", 0.008, 8.498, 22.543]], "upper_crystal": {"fills_the_heights_above_A": 22.985, "vectors_A": [[-2.8638, 0.0, 0.0], [0.0, -9.056, 0.0], [0.0, 2.7168, 0.9056]], "atoms_A": [["Ni", 2.872, 3.969, 18.004], ["Al", 1.44, 4.875, 19.815]]}}, "run_times": ["r²SCAN relaxation between two leads, in our DFT code (74 atoms): 13 s on one H200.", "r²SCAN relaxation of a bicrystal and its third vector, in our DFT code (168 atoms): 79 s on 32 vCPUs (AMD EPYC).", "r²SCAN relaxation of a bicrystal and its third vector, in our DFT code (168 atoms): 9 s on one H200.", "r²SCAN relaxation between two leads, in our DFT code, 2 runs (74 to 216 atoms): 176 to 671 s each on 32 vCPUs (Intel Xeon).", "r²SCAN transmission in our DFT code (324 atoms): 278 s on one H100.", "PBEsol transmission in our DFT code (324 atoms): 234 s on one H100.", "LAK transmission in our DFT code (324 atoms): 315 s on one H100.", "r²SCAN transmission in our DFT code, 2 runs (110 atoms): 701 to 817 s each on 32 vCPUs (AMD EPYC, Intel Xeon).", "PBEsol transmission in our DFT code, 2 runs (110 atoms): 634 to 1,149 s each on 32 vCPUs (Intel Xeon).", "LAK transmission in our DFT code, 2 runs (110 atoms): 536 to 803 s each on 32 vCPUs (AMD EPYC).", "r²SCAN relaxation of a bicrystal and its third vector, in our DFT code, 2 runs (56 atoms): 21 to 65 s each on 16 vCPUs (AMD EPYC)."]}